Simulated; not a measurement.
{"formula": "NbV2Al4", "space_group": "I4/mmm", "property": "Bader charges", "method": {"name": "r²SCAN, with Bader's analysis of the density", "program": "our DFT code", "known_error": "In our tests on over 100 crystals, our DFT code's and VASP's mean charges of an element differed by 0.01 e in the median, and by about 0.3 e at most, in perchlorates, where our DFT code's match a calculation with all the electrons."}, "notes": ["A Bader charge is not an oxidation state: in a salt it's usually smaller, and in an alloy it also counts how the atoms share the space.", "Our own script averages the atoms' charges, and gives any maximum of the density on a bond between two like atoms of a non-metal or metalloid to those atoms.", "Electrons between the atoms, as in an electride, count as an atom's unless the density has a maximum there.", "The remaining notes are on the crystal's structure and ground state.", "r²SCAN can give a metal moments that are too large, or that the real one lacks, and can choose the wrong order."], "structure": {"cell": {"a": 6.477, "c": 5.116}, "sites": [["Nb", "2a", 0, 0, 0], ["V", "4d", 0, 0.5, 0.25], ["Al", "8h", 0.3009, 0.3009, 0]], "relaxed_in": "r²SCAN", "starting_structure": "a calculated one from the Alexandria database"}, "values": {"mean_charges_e": {"Nb": 0.41, "V": 0.29, "Al": -0.25}, "mean_basin_volumes_Å3": {"Nb": 18.8, "V": 13.2, "Al": 15.5}}, "ground_state": {"method": "r²SCAN", "program": "our DFT code", "energy_above_hull_meV_per_atom": 28, "magnetic_order": "antiferromagnetic"}, "run_times": {"this_property": ["Our DFT code, r²SCAN single point with Bader charges (14 atoms, 432 k-points, spin-polarised): 20 s on 16 vCPUs (AMD EPYC)."]}}